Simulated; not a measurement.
{"formula": "ZnNiGe2O6", "space_group": "C2/c", "property": "refractive index and optical absorption", "method": {"name": "r²SCAN+U by independent particles, moved to HSE06's gap, without excitons, local fields, phonons or spin–orbit coupling", "program": "dft", "known_error": "We have no test on magnets, and in our tests on 54 other crystals with direct gaps over 1.2 eV, it missed the refractive index measured below the gap by 3% on average."}, "notes": ["In a magnet one shift for all transitions is crude, and those within an ion's own shell, which colour many such crystals, are missing.", "The onsets share the error of HSE06's gap. In our tests on 44 magnetic insulators of 3d metals, HSE06 missed the measured gap, mostly an edge of absorption, by 0.7 eV on average, and was usually too wide.", "The remaining notes are on the crystal's structure and ground state.", "In our tests on oxides of divalent Mn or Ni, the gap in r²SCAN with a U was mostly too narrow, by up to 1.8 eV.", "r²SCAN+U can choose the wrong magnetic order, or give one to a crystal that really has none."], "structure": {"cell": {"a": 9.676, "b": 8.964, "c": 5.169, "beta": 102.2}, "sites": [["Zn", "4e", 0, 0.2343, 0.25], ["Ni", "4e", 0, 0.5912, 0.25], ["Ge", "8f", 0.1994, 0.0938, 0.7846], ["O", "8f", 0.1159, 0.4119, 0.1317], ["O", "8f", 0.1172, 0.2458, 0.6161], ["O", "8f", 0.1396, 0.0678, 0.0873]], "relaxed_in": "r²SCAN+U (U = 2.4 eV on Ni)", "starting_structure": "a calculated one from the Materials Project"}, "values": {"refractive_index_at_long_wavelengths": 1.89, "electronic_permittivity": 3.55, "refractive_index_at_589_nm": 1.92, "refractive_index_at_589_nm_by_polarisation": {"at 37° from a": 1.9, "along b": 1.92, "at 49° from c": 1.94}, "birefringence_at_long_wavelengths": 0.032, "birefringence_at_589_nm": 0.033, "abbe_number": 37, "onset_of_direct_absorption_at_1_per_μm_eV": 4.39, "onset_above_band_gap_eV": 0.7, "onset_of_direct_absorption_at_10_per_μm_eV": 5.25, "direct_absorption_at_589_nm_per_μm": 0, "efficiency_of_an_ideal_solar_cell_0.5_μm_thick_by_direct_absorption_percent": 0.0}, "ground_state": {"method": "r²SCAN+U", "program": "dft", "energy_above_hull_meV_per_atom": 46, "magnetic_order": "antiferromagnetic"}, "notes_on_the_results": {"notes": ["Every transition is moved up by 1.09 eV, which makes the least direct gap 3.71 eV, as in HSE06. The band gap in HSE06 is 3.69 eV, and without phonons nothing is absorbed between the two.", "The transition across r²SCAN+U's least direct gap is forbidden or nearly so: its Kane energy 2|p|²/m is under 0.01 eV. The first transition at that point whose mean Kane energy is 1 eV or more lies 1.14 eV higher.", "Direct absorption that is under 1 per μm, but can still matter in a thick piece, begins at the least direct gap of 3.71 eV.", "Some polarisation reaches 1 per μm at 4.31 eV, and at 4.64 eV all of them do, a spread of 0.33 eV. The first polarisation lies at 30° from a and the last at 31° from c, 78° apart.", "Up to 11 eV, the mean ε₂, smoothed by 0.1 eV, has a peak of 2.6 at 7.4 eV."]}, "run_times": {"this_property": ["HSE06 single point with band energies (40 atoms, 20 k-points, bands at 7 k-points, spin-polarised): 58 s on 32 vCPUs (AMD EPYC).", "r²SCAN+U single point with independent-particle optics (40 atoms, 96 k-points, 123 empty bands, k·p interpolation between the k-points, spin-polarised): 18 min on one H100 GPU.", "r²SCAN+U single point with independent-particle optics (40 atoms, 96 k-points, 1 k-point for the optics, 78 empty bands, spin-polarised): 47 s on 16 vCPUs (AMD EPYC).", "Together these used 43 vCPU-minutes and 18 min of an H100."]}}